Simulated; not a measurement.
{"formula": "SrMgB2O5", "space_group": "P2_1/c", "property": "point defect", "of": {"defect": "Tb on Sr's site"}, "method": {"name": "r²SCAN supercell at one k-point, searched from several starting structures in PBEsol, corrected for its size, and set against HSE06's band edges, with the 4f electrons of Tb held in the core, as many as Tb³⁺ has", "program": "VASP 6.6.1, with our DFT code for the band edges and the permittivity, and pydefect 0.10.1 for the correction", "known_error": "This sort of defect wasn't checked systematically, but donors' levels deeper than 0.1 eV were 0.4 eV from measured ones on average, and anion vacancies' 0.6 eV; any level at which the 4f shell of Tb gains or loses an electron is missing, and so is any charge that needs one; formation energies were 0.5 eV off for Schottky and Frenkel pairs, nearly all in halides, and a like calculation of neutral oxygen vacancies was 0.8 eV off."}, "notes": ["Charges from +1 to −1 were calculated, in a supercell of 144 atoms whose images lie 12.4 Å apart. There, at one mean-value k-point, away from Γ, VASP relaxed eleven defect structures with PBEsol, and then, with r²SCAN, the best at each charge that the defect held. A relaxation stops, often at its first step in the second functional, once it is predicted to gain under 4 meV more in the first or 8 meV in the second, and that gain is counted. One that runs out of steps may have up to 50 meV left. The size correction (after Kumagai and Oba) uses a static permittivity of 6.9 to 9.0 by axis.", "The competing phases have Tb only as trivalent, so a real phase with another valence could raise the defect's least cost.", "The 4f electrons of Tb are held in the core, so any band edge, level or trapping that they would bring is left out.", "This Tb has its usual valence at a charge of +1, so at −1 the last electrons may be trapped on the host's atoms beside it. Only the nearest neighbours are listed, so longer bonds may be left out. HSE06 often makes so wide a gap too narrow, by a few tenths of an eV or, in the widest, by over 2 eV, so levels may lie further from one edge or both than is given, and one just inside the true gap may be missed. The edges' error also passes into the formation energies of charged states, and of those with a shallow or localised carrier.", "The remaining notes are on the crystal's structure and ground state.", "The gap in r²SCAN is typically 20 to 30% too narrow, by our tests."], "structure": {"cell": {"a": 6.466, "b": 5.333, "c": 12.036, "beta": 102.59}, "sites": [["Sr", "4e", 0.1852, 0.1097, 0.1905], ["Mg", "4e", 0.347, 0.5857, 0.3945], ["B", "4e", 0.183, 0.0904, 0.4325], ["B", "4e", 0.3558, 0.6334, 0.1172], ["O", "4e", 0.1281, 0.1817, 0.8845], ["O", "4e", 0.1514, 0.6226, 0.8699], ["O", "4e", 0.2849, 0.082, 0.5493], ["O", "4e", 0.3774, 0.6036, 0.2303], ["O", "4e", 0.3978, 0.6493, 0.5666]], "relaxed_in": "r²SCAN", "starting_structure": "a calculated one from the Materials Project"}, "values": {"host_band_gap_eV": 6.62, "stable_charges": [1, -1], "transition_levels": [{"charges": "+1/-1", "above_valence_band_eV": 5.42, "below_conduction_band_eV": 1.2}], "formation_energy_with_fermi_level_at_valence_band_top_eV": {"+1": -3.33, "0": 2.48, "-1": 7.51}, "formation_energy_with_fermi_level_in_mid_gap_eV": -0.02, "growth_for_these_energies": {"favours_the_defect": "most", "chemical_potentials_from_elements_at_0_K_eV": {"Tb": -3.7, "Sr": -2.67}, "in_equilibrium_with": ["solid Mg₂B₂O₅ from the Materials Project", "solid SrB₄O₇ from the Materials Project", "solid Sr₂Mg(BO₃)₂ from the Materials Project", "solid SrB₆ from the Materials Project", "solid TbBO₃ (structure by analogy)"]}, "capture_of_a_carrier": {"charge_before": -1, "captures": "hole", "zero_phonon_line_eV": 5.03, "relaxation_energy_eV": 2.13, "mean_phonon_energy_meV": 97, "huang_rhys_factor": 21.9, "classical_barrier_to_nonradiative_capture_eV": 0.99, "emission_peak_if_radiative_eV": 2.9, "emission_width_at_300_K_eV": 1.1}}, "ground_state": {"method": "r²SCAN", "program": "our DFT code", "energy_above_hull_meV_per_atom": 0, "magnetic_order": "none"}, "notes_on_the_results": {"notes": ["Aligned by the mean electrostatic potential, HSE06's valence-band top lies 0.85 eV below r²SCAN's, and its conduction-band bottom 0.26 eV above r²SCAN's, whose gap is 5.51 eV with the supercell's settings. Unless it is said below, a deep level stays put while those edges move, so its depth changes by that edge's shift.", "The level (+1/−1) takes more than one electron at once (negative U), and there the charge 0 lies 0.39 eV higher.", "At a charge of +1, it has 9 O at 2.34 to 3.03 Å and 2 B at 2.82 to 2.95 Å, where Sr had 9 O at 2.54 to 2.97 Å and 2 B at 2.92 to 2.98 Å. At a charge of −1, it has 9 O at 2.29 to 2.86 Å and 3 B at 2.44 to 2.95 Å, where Sr had 9 O at 2.54 to 2.97 Å and 2 B at 2.92 to 2.98 Å.", "At a charge of −1 the defect can capture a hole from the valence-band top, which frees 5.03 eV. The atoms then move, by 3.0 amu^½ Å in mass-weighted distance, and give 2.13 eV to phonons, so the emission peaks at 2.90 eV. Of that relaxation, 0.37 eV is the correction for the cell's size, mostly for the ions' polarisation beyond it. The motion and its forces are only those within the cell. By the forces that set off that motion, the phonons' mean energy is 97 meV, and so the Huang–Rhys factor is 22. That makes the band 1.07 eV wide at half its height in the cold, and 1.10 eV at 300 K. The two states' parabolas cross 0.99 eV up, which is the classical barrier to capture without light. Any error in HSE06's gap passes into these energies. This capture is at the level (0/−1), 5.03 eV above the valence-band top and 1.59 eV below the conduction-band bottom. That isn't among the levels above, since the state at a charge of 0 misses being stable by 0.39 eV where it comes nearest. In that state, with one unpaired electron and 48% of the atoms' spin on one Tb and one B, it has 9 O at 2.38 to 2.77 Å and 3 B at 2.64 to 2.89 Å, where Sr had 9 O at 2.54 to 2.97 Å and 2 B at 2.92 to 2.98 Å. Stiff modes rule the phonons' mean energy, so the Huang–Rhys factor is a lower bound. This isn't the light of a transition within Tb's own d or f shells, which wasn't calculated. The hole is taken from its band's edge, though by this method it first traps itself in this crystal, by 1.12 eV, which would lower the zero-phonon line by as much. In our tests in GaN, this method's emission peaks were 0.15 to 0.9 eV too low.", "O₂ is taken as no richer than at 1000 K and 1 bar, and all else is at 0 K. With the Fermi level less than 3.33 eV above the valence-band top its energy is below zero, so it would form until it had pushed the Fermi level back."]}, "run_times": {"this_property": ["Our DFT code, r²SCAN single point (36 atoms, 24 k-points): 11 s on 4 vCPUs (AMD EPYC).", "Our DFT code, HSE06 single point with band energies (36 atoms, 12 k-points, bands at 2 k-points): 89 s on 16 vCPUs (AMD EPYC).", "Our DFT code, r²SCAN single point with band energies (36 atoms, 60 k-points, bands at 4 k-points): 10 s on 16 vCPUs (AMD EPYC).", "Our DFT code, r²SCAN DFPT Γ-point phonons, permittivity and Born charges with their ground state (36 atoms, 24 k-points, further k-points of its own for the field's response): 1.8 min on 16 vCPUs (AMD EPYC).", "pydefect, finite-size charge corrections, 11 runs: 2 to 3 s each on 4 vCPUs (AMD EPYC), summing to 29 s.", "Its runs, timed or not, include those on the perfect crystal, and any on an element, but not those behind its hull of competing phases."]}}